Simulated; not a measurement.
{"formula": "SrW4O12", "space_group": "Im-3m", "property": "optical response and colour of a metal", "method": {"name": "r²SCAN+U (U = 3 eV on W)", "program": "dft", "known_error": "In our tests on 21 metals, its reflectance near 633 nm missed the measured one by 4 percentage points in the median, but by 19 to 28 in copper, TiN and AuAl₂, and in an earlier test by 38 in VN."}, "notes": ["The spectrum is that of independent particles, without local fields or spin–orbit coupling. The free electrons' damping isn't calculated, but taken as 0.1 eV. The transitions between bands are smeared by 0.1 eV, and their lifetimes, which would smooth peaks and dips, are left out.", "A reflectance is a flat surface's at normal incidence, and the colour is that of its mirror reflection in daylight. They and ε are means over polarisations. The film is free-standing and has that mean ε, and the sunlight is AM1.5G. The sphere is far smaller than the wavelength, and a value for a range is a mean over photon energy. The dip is the lowest clear local minimum from 390 to 750 nm, and its place is only rough.", "These are the figures of the magnetic order that is given, and can change much with that order. The plasma energy and colour can be far off if the moments are false.", "The lowest plasmon is taken as the first energy at which ε₁ rises through zero with an ε₂ under 2, or under 5 if that zero is sharp. The strongest peak of energy loss can lie far higher.", "The remaining notes are on the crystal's structure and ground state.", "r²SCAN+U can choose the wrong magnetic order, or give one to a crystal that really has none."], "caution": "The crystal's structure or ground state is in some doubt; see the notes after the results.", "values": {"unscreened_plasma_energy_of_free_electrons_eV": 4.26, "lowest_plasmon_eV": 1.99, "interband_onset_eV": null, "width_of_clear_window_above_plasmon_eV": 1.53, "reflectance_percent": {"450 nm": 8, "550 nm": 1, "633 nm": 44, "650 nm": 61}, "permittivity_at_633_nm": {"ε1": -0.22, "ε2": 0.28}, "dip_in_reflectance": {"wavelength_nm": 570, "reflectance_percent": 0}, "interband_ε2": {"0.5 eV": 6.1, "0.75 eV": 1.5, "1 eV": 0.54, "1.25 eV": 0.23, "1.5 eV": 0.11, "2 eV": 0.04, "3 eV": 0.03, "5 eV": 6.1}, "plasmonic_quality_−ε1/ε2_at_633_nm": 0.77, "colour_CIELAB": {"L*": 29, "a*": 59, "b*": -9, "C*": 59}, "sunlight_absorbed_by_an_opaque_piece_percent": 43, "daylight_through_a_10_nm_film_percent": 98, "absorption_of_a_small_sphere_in_water_um2_per_um3": {"400 to 700 nm": 2.7, "700 to 1350 nm": 48}, "mean_interband_ε2_from_800_to_2500_nm": 1.1}, "structure": {"cell": {"a": 7.691}, "sites": [["Sr", "2a", 0, 0, 0], ["W", "8c", 0.25, 0.25, 0.25], ["O", "24h", 0, 0.2463, 0.2463]], "relaxed_in": "r²SCAN+U (U = 3 eV on W)", "starting_structure": "a calculated one from the Alexandria database"}, "ground_state": {"method": "r²SCAN+U", "program": "dft", "energy_above_hull_meV_per_atom": 32, "magnetic_order": "ferromagnetic", "kind_of_order_is_decided_in_this_method": false}, "notes_on_the_results": {"notes": ["With the transitions between bands, the lowest plasmon lies at 1.99 eV, where the mean ε₁ rises through zero and ε₂, with the free electrons' part, is 0.27.", "Up to 8 eV, the mean ε₂ of the transitions between bands has a local peak of 7.0 at 5.5 eV. It is already over 1 at 0.3 eV, the lowest energy that is looked at, so no onset is given. But it falls under 1 higher up. Counting only energies below 5 eV, it stays there longest from 0.85 eV, and that stretch ends at 3.52 eV. It stays under 1 from the plasmon up to 3.52 eV, which is a clear window of 1.53 eV.", "Between 0.5 and 5 eV, a small sphere of it in water absorbs with its most prominent peak at 1.57 eV, where its cross-section for each volume is 295 μm² per μm³ and ε is −3.5 + 0.56i. The sphere's plasmon needs ε₁ near −3.5 and a small ε₂.", "The remaining notes are on the crystal's structure and ground state.", "The ground state's Fermi level lies about 1.3 eV above a gap of about 1.0 eV, with 2 electrons between them for every 17 atoms.", "The crystal comes out as a metal with its U, which suits insulators: a U favours moments, and an order of charges or orbitals that would open a gap can be missed.", "The moments vanish in a run with spin–orbit coupling, so the magnetic order that is given may exist only without it."]}, "run_times": {"this_property": ["r²SCAN+U single point with independent-particle optics (17 atoms, 10×10×10 k-mesh, 97 empty bands, spin-polarised): 13 min on 16 vCPUs (AMD EPYC)."]}}